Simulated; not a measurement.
{"molecule": "SBr", "what": "The cross section and rate for the ionisation of sulfur monobromide by electrons, with its polarisability, in the gas", "formula": "BrS", "about": "Each species is calculated as one molecule in vacuum, in its lowest form found. Molecules are chosen to fill series, and some have never been made.", "series": ["The ions of MBr, in the gas", "The ions of SX, in the gas", "The ions of SOₙBr, in the gas", "The ions of SFₙBr, in the gas"], "method": {"structure": "The lowest form found of the neutral, a doublet, from starts that the learned potential OrbMol-v2 proposed. It was relaxed in ωB97X-D3(BJ), in PySCF.", "cross_section": "The binary-encounter-Bethe (BEB) model of Kim and Rudd (Phys. Rev. A 50, 3954), a formula with no fitted constant, on the binding and kinetic energies of Hartree–Fock orbitals from PySCF 2.15.1. Those are in def2-TZVP. The level with the largest share (93%) of the orbital that ωB97X-D3(BJ)'s ion lacks is moved to ωB97M-V's vertical ionisation energy, as is any that lies above that, and the others keep Hartree–Fock's energies, which are often too deep. The rates depend strongly on those levels, so they're rougher than the peak. It's the total over all the ions that a collision gives, but leaves out excitation followed by autoionisation. Orbitals of like energies are listed together. Atoms beyond Ne have that basis uncontracted, and SBKJC core potentials, after Huo and Kim (Chem. Phys. Lett. 319, 576). Ionisation from those cores is left out.", "on_G₀W₀'s_levels": "The same sum, on ωB97X-D3(BJ)'s orbitals in that basis, with their binding energies from PySCF's G₀W₀ (density-fitted, by analytic continuation), and with no level moved. Each estimates a band of the photoelectron spectrum, without spin–orbit coupling, though beyond about 20 eV a real band often breaks up into satellites. Levels that DFT puts deeper than 40 eV only keep DFT's energies, and are marked so. A level's make-up is Löwdin's, in the free atoms' orbitals. Each spin has levels of its own, which only roughly stand for the ion's multiplets.", "dipole_and_polarisability": "ωB97M-V without its VV10 term, in PySCF, with all electrons in x2c-TZVPPall and diffuse functions. The polarisability is the electronic part alone, from the dipole in small static fields."}, "checks_against_measurements": ["On 13 measured peak cross sections of main-group molecules (etchants, CO2 and halides of Si, Ga, Ge and Sn), BEB on Hartree–Fock's levels is off by a mean of 1.54 Å² (20.6%), and it misses the limits that were set beforehand (20% in values, 50% in their differences, and 85% of those with the right sign). Its mean signed error is -9.8%, and its largest is 3.71 Å². Its differences between related molecules are 38% off, and 10 of the 11 that are clearly not zero have the right sign. On those 13, BEB on G₀W₀'s levels is off by 22.7%, and misses the limits too. On 7 more (alcohols, oxides of nitrogen and C2H2), which are too few to judge, the two are off by 12.5% and 20.6%, or 16.1% and 19.5% with a rough value for SiMe4.", "The rates, and the cross sections away from the peak, aren't checked.", "On 240 measured photoelectron bands up to 20 eV, of 50 small closed-shell molecules with no metal (matched in order), G₀W₀ is off by a mean of 0.24 eV (1.6%) and at most 1.0 eV, which passes the limit of 3% that was set beforehand. On 58 measured first bands of closed shells, many with heavy atoms, G₀W₀ is off by a mean of 0.15 eV (1.3%) and at most 0.5 eV, which passes the limit of 3% that was set beforehand. Radicals' aren't checked.", "On 16 measured polarisabilities (of hydrides, halides, three metallocenes and OsO4), ωB97M-V is off by a mean of 0.31 Å³ (3.6%), which passes the limit of 6% that was set beforehand, as do its trends. It had no case like this one, so this counts as unchecked."], "vertical_ionisation_energy_eV": {"ωB97M-V": 9.48, "PBE0-D3(BJ)": 9.4, "r²SCAN-D4": 9.3, "B2GP-PLYP-D3(BJ)": 9.37, "CCSD(T)": 9.43}, "Hartree–Fock_orbitals_[binding_eV,kinetic_eV,electrons]": [[9.7, 20.6, 1, "moved to the ionisation energy"], [10.1, 20.8, 1], [11.2, 21.0, 1], [12.3, 17.1, 1], [13.5, 17.0, 2], [14.0, 19.4, 1], [14.4, 19.7, 1], [14.6, 17.7, 1], [22.6, 14.3, 1], [24.9, 14.8, 1], [29.8, 12.2, 1], [30.5, 11.7, 1]], "BEB_cross_section_Å²": {"10 eV": 0.0488, "12 eV": 0.454, "15 eV": 1.48, "20 eV": 3.42, "30 eV": 5.69, "50 eV": 7.27, "70 eV": 7.38, "100 eV": 6.9, "200 eV": 5.16, "500 eV": 2.88, "1000 eV": 1.71}, "its_peak": {"eV": 62, "Å²": 7.41}, "BEB_rate_coefficient_for_Maxwellian_electrons_m³_per_s": {"kT = 2 eV": {"value": 2.5e-16, "with_the_methods'_highest_and_lowest_ionisation_energies": [2.5e-16, 2.6e-16]}, "kT = 3 eV": {"value": 2e-15, "with_the_methods'_highest_and_lowest_ionisation_energies": [2e-15, 2e-15]}, "kT = 5 eV": {"value": 1.2e-14, "with_the_methods'_highest_and_lowest_ionisation_energies": [1.2e-14, 1.2e-14]}, "kT = 10 eV": {"value": 5.8e-14, "with_the_methods'_highest_and_lowest_ionisation_energies": [5.8e-14, 5.9e-14]}}, "on_G₀W₀'s_levels": {"G₀W₀_levels_[binding_eV,kinetic_eV,electrons,make-up]": [[9.4, 20.7, 1, "70% S 3p, 30% Br 4p"], [9.8, 20.9, 1, "67% S 3p, 33% Br 4p"], [10.5, 21.4, 1, "55% S 3p, 45% Br 4p"], [12.1, 17.0, 1, "83% Br 4p"], [12.7, 17.1, 2, "68% Br 4p, 32% S 3p"], [13.4, 17.3, 1, "55% Br 4p, 44% S 3p"], [13.8, 19.5, 1, "45% Br 4p, 39% S 3p"], [14.1, 19.8, 1, "46% Br 4p, 40% S 3p"], [20.7, 14.5, 1, "66% S 3s, 20% Br 4s"], [21.7, 14.7, 1, "65% S 3s, 24% Br 4s"], [26.3, 12.3, 2, "70% Br 4s, 20% S 3s"]], "BEB_cross_section_Å²": {"10 eV": 0.0769, "12 eV": 0.563, "15 eV": 1.81, "20 eV": 3.86, "30 eV": 6.34, "50 eV": 7.96, "70 eV": 8.01, "100 eV": 7.45, "200 eV": 5.52, "500 eV": 3.07, "1000 eV": 1.82}, "its_peak": {"eV": 60, "Å²": 8.07}, "BEB_rate_coefficient_for_Maxwellian_electrons_m³_per_s": {"kT = 2 eV": 3e-16, "kT = 3 eV": 2.3e-15, "kT = 5 eV": 1.4e-14, "kT = 10 eV": 6.6e-14}, "agreement": "Its first level, at 9.42 eV, is within 1% of ωB97M-V's vertical ionisation energy without its spin–orbit shift. Its peak is 9% above that on Hartree–Fock's levels, and its rate at kT = 3 eV is 19% above theirs."}, "in_ωB97M-V": {"dipole_moment_D": 0.36, "mean_polarisability_Å³": 6.49}, "atoms_in_ωB97X-D3(BJ)_Å": "S 0.000 0.000 0.000; Br -0.168 0.481 2.054", "run_times": ["ωB97X-D3(BJ) relaxations of a neutral species, with its vibrations, and its single points in four functionals and with spin–orbit coupling, and its ions at that structure, its Hartree–Fock orbitals and its dipole in small fields, in PySCF (2 atoms): 129 s on 4 vCPUs (AMD EPYC).", "ωB97X-D3(BJ) single points of a neutral and its cation, with the neutral's Hartree–Fock orbitals and G0W0 levels, in PySCF (2 atoms): 23 s on 4 vCPUs (AMD EPYC)."]}